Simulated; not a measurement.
{"formula": "TaV2", "space_group": "Fd-3m", "property": "core-level shift in X-ray photoemission", "of": {"line": "V 2p", "reference": "vanadium, in space group 229"}, "method": {"name": "r²SCAN without spin–orbit coupling, with a core electron lifted to the Fermi level on one atom in a supercell of 48 atoms, and the valence electrons relaxed (ΔSCF). Our own script subtracts the reference crystal's result", "program": "VASP 6.6.1", "known_error": "In our tests on 43 lines of metals it missed the measured shifts by 0.3 eV on average, and Pd's and Pt's in intermetallics were about 0.6 too high."}, "notes": ["A positive shift is a higher binding energy than the reference's. The initial-state part is from the level's depth in the ground state, and the screening part is positive where the hole is screened less well than in the reference. Satellites, vibrations and surfaces are left out.", "The level's depth is from the crystal's own cell, and the screening part from two runs of the supercell with the same settings, with the hole and without. There the hole's atom is a species of its own, and the others may have softer PAW files.", "The reference was calculated at its measured structure.", "The remaining notes are on the crystal's structure and ground state.", "A real form can lie above another if it is made at high pressure or temperature. DFT can also misrank two forms, as r²SCAN puts rutile above anatase, and hcp Co above bcc."], "values": {"binding_energy_from_the_fermi_level_eV": 511.77, "binding_energy_shift_eV": -0.33, "initial_state_part_eV": -0.44, "screening_part_eV": 0.11, "counted_from": "the Fermi level", "reference_counted_from": "the Fermi level"}, "structure": {"origin_choice": 2, "cell": {"a": 7.099}, "sites": [["Ta", "8a", 0.125, 0.125, 0.125], ["V", "16d", 0.5, 0.5, 0.5]], "relaxed_in": "r²SCAN", "starting_structure": "a measured one from the Crystallography Open Database"}, "ground_state": {"method": "r²SCAN", "program": "our DFT code", "energy_above_hull_meV_per_atom": 15, "magnetic_order": "none"}, "notes_on_the_results": {"notes": ["The remaining notes are on the crystal's structure and ground state.", "The crystal lies 15 meV per atom above another structure of this formula, one built by analogy in space group P6_3/mmc."]}, "run_times": {"this_property": ["VASP, r²SCAN ground state with its core levels, 2 runs: 14 s (1 atom, 25×25×25 k-mesh) and 38 s (6 atoms, 1,024 k-points) on 16 vCPUs.", "VASP, r²SCAN ΔSCF core-level binding energy from a ground state and a core-hole run, 2 runs: 2.9 min (27 atoms, 4×4×4 k-mesh) and 12 min (48 atoms, 3×3×3 k-mesh) on 16 vCPUs (AMD EPYC).", "Together these used 4.2 vCPU-hours.", "Its runs, timed or not, include those on its reference."]}}